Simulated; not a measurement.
{"formula": "GaN", "space_group": "P6_3mc", "property": "point defect", "of": {"defect": "La on Ga's site"}, "method": {"name": "DD-RSH-CAM supercell at one k-point, with the atoms relaxed from where r²SCAN left them after a search in PBEsol, and corrected for its size, with r²SCAN's changes of energy in a larger supercell of 140 atoms", "program": "VASP 6.6.1, with our DFT code for the band gap and the permittivities, and pydefect 0.10.1 for the correction", "known_error": "This sort of defect wasn't checked systematically, but donors' levels deeper than 0.1 eV were 0.4 eV from measured ones on average, and anion vacancies' 0.2 eV; those tests had no larger supercell and no relaxation in the hybrid. This method failed a later check on impurities of many sorts, though it would have passed without the cases in Ge. It missed 6 of 24 measured levels, and we allowed at most a fifth. With each missed one put at a band edge, it was off by 19% of the gap on average, and a guess of mid-gap by 28%. That leaves out 82 more, which it hadn't settled or hadn't been run for. Of the 17 in hosts other than Ge it missed 3, and was off by 14%, against that guess's 25%."}, "notes": ["Charges from +2 to −2 were calculated, in a supercell of 72 atoms whose images lie 9.5 Å apart. There, at one mean-value k-point, away from Γ, VASP relaxed 18 defect structures with PBEsol, and then, with r²SCAN, the best at each charge that the defect held. A relaxation stops, often at its first step in the second functional, once it is predicted to gain under 4 meV more in the first or 8 meV in the second, and that gain is counted. One that runs out of steps may have up to 50 meV left. The size correction (after Kumagai and Oba) uses a static permittivity of 9.6 to 10.6 by axis.", "Where La has a partly filled d or f shell, its levels are less sure, since its starting structures and spins come from semilocal functionals, and a hybrid too can misplace such a shell.", "An electron that might trap itself beside it wasn't sought. Only the nearest neighbours are listed, so longer bonds may be left out.", "The remaining notes are on the crystal's structure and ground state.", "The gap in r²SCAN is typically 20 to 30% too narrow, by our tests."], "caution": "Some of these results are doubtful; see the notes after them.", "structure": {"cell": {"a": 3.183, "c": 5.183}, "sites": [["Ga", "2b", "1/3", "2/3", 0], ["N", "2b", "1/3", "2/3", 0.3768]], "relaxed_in": "r²SCAN", "starting_structure": "a calculated one from the Materials Project"}, "values": {"host_band_gap_eV": 3.63, "stable_charges": [1, 0], "transition_levels": [{"charges": "+1/0", "above_valence_band_eV": 0.6, "below_conduction_band_eV": 3.03}], "capture_of_a_carrier": {"charge_before": 1, "captures": "electron", "zero_phonon_line_eV": 3.03, "relaxation_energy_eV": 0.69, "mean_phonon_energy_meV": 54, "huang_rhys_factor": 12.6, "classical_barrier_to_nonradiative_capture_eV": 2.0, "emission_peak_if_radiative_eV": 2.35, "emission_width_at_300_K_eV": 0.51}}, "ground_state": {"method": "r²SCAN", "program": "our DFT code", "energy_above_hull_meV_per_atom": 0, "magnetic_order": "none"}, "notes_on_the_results": {"notes": ["VASP then relaxed the perfect cell and four of the defect's structures in DD-RSH-CAM, on the same lattice. The perfect cell's atoms hardly moved. The valence-band top is the perfect cell's highest level, moved by r²SCAN's step from its k-point to the true top, and the gap of 3.6 eV is DD-RSH-CAM's by our DFT code. DD-RSH-CAM's share of exact exchange falls from 100% at short range to 18% at long range, which is the inverse of the crystal's electronic permittivity, and is half way between at 0.3 Å.", "With r²SCAN, VASP also relaxed the states that are stable or nearly so in a larger supercell, of 140 atoms whose images lie 12.2 Å apart, and corrected them likewise. That changed their energies by −0.05 eV at +1 and −0.22 eV at 0. DD-RSH-CAM wasn't run in that cell, and its energies at those charges are given the same changes. A still larger cell might move a level by up to as much again, either way.", "As the Fermi level rises through the gap, the defect's charge goes from +1 to 0. (+1/0) lies 0.60 eV above the valence-band top and 3.03 eV below the conduction-band bottom. No negative state was found to be stable in the gap.", "Counting from the valence-band top, the study from r²SCAN's energies, in HSE06's gap of 3.2 eV, has (+1/0) at 0.34 eV. That puts (+1/0) 2.86 eV below HSE06's conduction-band bottom.", "At a charge of 0, it has 4 N at 2.25 to 2.31 Å, where Ga had 4 N at 1.95 Å. At a charge of +1, with one unpaired electron and 58% of the atoms' spin on one N, it has 4 N at 2.24 to 2.31 Å, where Ga had 4 N at 1.95 Å.", "The defect's own relaxation in DD-RSH-CAM gained 0.08 eV at +2, 0.08 eV at +1 and 0.04 eV at 0.", "At a charge of +1 the defect can capture an electron from the conduction-band bottom, which frees 3.03 eV. The atoms then move, by 3.1 amu^½ Å in mass-weighted distance, and give 0.69 eV to phonons, so the emission peaks at 2.35 eV. Of that relaxation, 0.17 eV is the correction for the cell's size, mostly for the ions' polarisation beyond it. The motion and its forces are only those within the cell. By the forces that set off that motion, the phonons' mean energy is 54 meV, and so the Huang–Rhys factor is 13. That makes the band 0.46 eV wide at half its height in the cold, and 0.51 eV at 300 K. The two states' parabolas cross 2.0 eV up, which is the classical barrier to capture without light. Any error in DD-RSH-CAM's gap passes into these energies. Stiff modes rule the phonons' mean energy, so the Huang–Rhys factor is a lower bound. This hybrid's light wasn't checked against measurement.", "The functionals r²SCAN, HSE06 and DD-RSH-CAM agree that this defect can turn positive (a donor level), and that it is stable at a charge of +1 and 0. A level counts here however deep it is, and needn't dope the crystal. The one level that can be compared is (+1/0): r²SCAN, HSE06 and DD-RSH-CAM put it 11%, 4% and 17% of the way up their gaps, and differ by 13% of the gap. These results aren't independent: each hybrid starts from r²SCAN's structures and spins and tries no other charge, and r²SCAN takes HSE06's band edges.", "Across a series of dopants on Ga's site in this crystal, r²SCAN, HSE06 and DD-RSH-CAM mostly agree on the trend of the levels that all three give as values. Among 13 dopants, 24 pairs of those levels have the same charges and lie at least 5% of the gap apart in some functional, and all three put 23 of these pairs in the same order. That leaves out any level that one of them doesn't settle, on which they may agree less. On whether a dopant can turn positive, negative, both or neither anywhere in the gap, they agree for 11 of the 13 whose stable charges all three give."]}, "run_times": {"this_property": ["Our DFT code, r²SCAN DFPT permittivity and Born charges with their ground state (4 atoms, 486 k-points, further k-points of its own for the field's response): 12 s on 4 vCPUs (Intel Xeon).", "Our DFT code, RPA@r²SCAN dielectric matrix at one q-point with its ground state (4 atoms, 18 k-points, 408 empty bands, 150 eV screening cutoff): 4 s on 4 vCPUs (AMD EPYC).", "Our DFT code, DD-RSH-CAM single point (4 atoms, 245 k-points): 9 s on 16 vCPUs (AMD EPYC).", "Our DFT code, r²SCAN single point (4 atoms, 245 k-points): 5 s on 4 vCPUs (AMD EPYC).", "Our DFT code, HSE06 single point (4 atoms, 245 k-points): 9 s on 16 vCPUs (AMD EPYC).", "Our DFT code, r²SCAN single point with band energies (4 atoms, 486 k-points, bands at 4 k-points): 3 s on 4 vCPUs (AMD EPYC).", "Our DFT code, r²SCAN DFPT Γ-point phonons, permittivity and Born charges with their ground state (4 atoms, 486 k-points, further k-points of its own for the field's response): 17 s on 4 vCPUs (AMD EPYC).", "pydefect, finite-size charge corrections, 29 runs: 2 to 3 s each on 4 vCPUs, summing to 66 s.", "Its runs, timed or not, include those on the perfect crystal, and the semilocal search for the defect's structures."]}}